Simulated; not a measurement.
{"formula": "HgGaSeCl", "space_group": "P3m1", "property": "band gap", "method": {"name": "HSE06, without phonons or spin–orbit coupling, but for the values that name the coupling", "program": "dft", "known_error": "In our tests on 150 semiconductors to which it gave 1 to 4 eV, HSE06 missed the measured gap by 0.3 eV on average, and was up to about 1 eV too narrow in ionic ones."}, "notes": ["The change that spin–orbit coupling makes to the gap is from HSE06 made self-consistent with it."], "caution": "The crystal's structure or ground state is in some doubt; see the notes after the results.", "structure": {"cell": {"a": 3.746, "c": 9.124}, "sites": [["Hg", "1a", 0, 0, 0], ["Ga", "1b", "1/3", "2/3", 0.4563], ["Se", "1c", "2/3", "1/3", 0.3344], ["Cl", "1b", "1/3", "2/3", 0.6898]], "relaxed_in": "r²SCAN+rVV10", "starting_structure": "a calculated one from the Alexandria database"}, "values": {"band_gap_eV": 1.61, "gap_type": "indirect", "valence_top_at": "H", "conduction_bottom_at": "A", "least_direct_gap_eV": 2.43, "least_direct_gap_at": "M", "band_gap_with_spin_orbit_eV": 1.61, "least_direct_gap_with_spin_orbit_eV": 2.41}, "ground_state": {"method": "r²SCAN+rVV10", "program": "dft", "energy_above_hull_meV_per_atom": 71, "band_gap_eV": 1.4, "band_gap_with_spin_orbit_eV": 1.39, "magnetic_order": "none"}, "notes_on_the_results": {"notes": ["The remaining notes are on the crystal's structure and ground state.", "The crystal's relaxation moved far from the starting structure.", "The crystal's relaxation began in space group Cm with 4 atoms in the primitive cell, and ended within 0.03 Å of the higher symmetry of space group P3m1."]}, "run_times": {"this_property": ["HSE06 single point with band energies, 2 runs (4 atoms): 15 s (147 k-points, bands at 7 k-points) and 27 s (30 k-points, bands at 3 k-points) on 16 vCPUs.", "HSE06+SOC single point with band energies (4 atoms, 30 k-points, bands at 3 k-points): 62 s on 16 vCPUs (Intel Xeon).", "Together these used 28 vCPU-minutes."]}}